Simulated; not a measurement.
{"formula": "RbAuF4", "space_group": "I4/mcm", "property": "Seebeck coefficient against doping and temperature", "of": {"carriers": "electrons"}, "method": {"name": "Boltzmann equation at a constant relaxation time, on r²SCAN's bands with spin–orbit coupling", "program": "The DFT code and BoltzTraP2 26.3.1", "known_error": "In our only tests with gaps over 1 eV in r²SCAN, on three oxides and TiCoSb, whose gaps reach 2.2 eV, it fell short of all 14 measured coefficients, typically by a third."}, "notes": ["BoltzTraP2 interpolated the bands from 38 k-points that symmetry leaves distinct, and misses further points near the edges by about 1 meV.", "Each mass is that of one parabolic band with as many electrons and the same conductivity or Seebeck coefficient.", "The values without an axis are for grains of all orientations side by side.", "While one sign of carrier conducts, the coefficient depends on how the relaxation time changes with energy, and not on its length. The second set of values has scattering in proportion to the density of states, which in doped crystals missed measurements by more, nearly always falling short, and sometimes had the wrong sign.", "Doping only moves the Fermi level in the static crystal's bands, which is crude at 10²¹ per cm³. Phonon drag and polarons are left out, and whether the crystal can be so doped or so heated isn't calculated.", "The remaining notes are on the crystal's structure and ground state.", "In our tests on compounds of Rh, Ir, Pd, Pt or Au with oxygen or a halogen, the gap in r²SCAN was typically 30 to 50% narrower than HSE06's, which may itself be too wide.", "With spin–orbit coupling a gap in r²SCAN is usually too narrow, so it needn't be nearer the real one than the gap without."], "caution": "Some of these results are doubtful; see the notes after them.", "values": {"net_doping_per_cm3": [1e+18, 1e+19, 1e+20, 1e+21], "seebeck_coefficient_microvolt_per_K": {"300 K": [-727, -529, -331, -138], "600 K": [-788, -590, -391, -192], "900 K": [-810, -612, -413, -212]}, "seebeck_coefficient_with_scattering_by_density_of_states_microvolt_per_K": {"300 K": [-676, -478, -281, -90], "600 K": [-751, -552, -354, -155], "900 K": [-783, -585, -386, -185]}, "seebeck_coefficient_by_axis_microvolt_per_K": {"a": {"300 K": [-726, -528, -330, -138], "600 K": [-784, -586, -388, -188], "900 K": [-807, -608, -409, -208]}, "c": {"300 K": [-728, -529, -332, -138], "600 K": [-790, -592, -393, -194], "900 K": [-813, -614, -416, -215]}}, "conductivity_over_relaxation_time_1e18_per_ohm_m_s": {"300 K": [0.005, 0.05, 0.49, 4.1], "600 K": [0.0023, 0.023, 0.23, 2.0], "900 K": [0.0014, 0.014, 0.14, 1.3]}, "conductivity_over_relaxation_time_by_axis_1e18_per_ohm_m_s": {"a": {"300 K": [0.003, 0.029, 0.29, 2.4], "600 K": [0.0014, 0.014, 0.13, 1.2], "900 K": [0.00082, 0.0082, 0.081, 0.73]}, "c": {"300 K": [0.0091, 0.09, 0.89, 7.4], "600 K": [0.0043, 0.043, 0.42, 3.7], "900 K": [0.0027, 0.027, 0.26, 2.4]}}, "fermi_level_above_the_conduction_band_bottom_eV": {"300 K": [-0.16, -0.1, -0.04, 0.03], "600 K": [-0.4, -0.28, -0.16, -0.03], "900 K": [-0.64, -0.46, -0.28, -0.1]}, "conductivity_mass_in_electron_masses": {"300 K": [5.6, 5.7, 5.8, 6.9], "600 K": [12, 12, 12, 14], "900 K": [20, 20, 20, 22]}, "seebeck_mass_in_electron_masses": {"300 K": [6.1, 6.1, 6.1, 5.4], "600 K": [4.9, 4.9, 4.8, 4.5], "900 K": [3.9, 3.9, 3.9, 3.6]}, "highest_power_factor_over_relaxation_time_1e10_W_per_m_K2_s": {"300 K": 8.6, "600 K": 7.5, "900 K": 5.8}, "doping_at_that_power_factor_per_cm3": {"300 K": 6e+20, "600 K": 9e+20, "900 K": 1e+21}, "seebeck_coefficient_at_that_power_factor_microvolt_per_K": {"300 K": -185, "600 K": -198, "900 K": -212}, "gap_of_these_bands_eV": 2.9}, "structure": {"cell": {"a": 6.169, "c": 11.95}, "sites": [["Rb", "4a", 0, 0, 0.25], ["Au", "4d", 0, 0.5, 0], ["F", "16l", 0.1577, 0.6577, 0.1135]], "relaxed_in": "r²SCAN", "starting_structure": "a measured one from the Crystallography Open Database"}, "ground_state": {"method": "r²SCAN", "program": "dft", "energy_above_hull_meV_per_atom": 0, "magnetic_order": "none"}, "notes_on_the_results": {"notes": ["The electrons are so heavy that they may hop rather than move in bands, which the calculation assumes.", "The bands have a gap of 2.90 eV, against a gap of 3.04 eV without spin–orbit coupling.", "Within 0.3 eV of their bottom, the conduction bands have minima at the zone-boundary point k = (0.5, 0.5, 0) (2 valleys). Here k is in the reciprocal axes of the conventional cell. Valleys with a barrier of under 15 meV between them count as one.", "The highest power factor is sought among the dopings of 10¹⁷ to 10²¹ per cm³ that give the coefficient the carriers' own sign, and leave the Fermi level within 0.5 eV of the gap. At 900 K it is still rising at one of those limits."]}, "run_times": {"this_property": ["r²SCAN+SOC single point with band energies, 2 runs (12 atoms, 36 k-points): 9 s (bands at 27 k-points) and 12 s (bands at 39 k-points) on 16 vCPUs (AMD EPYC).", "BoltzTraP2, band interpolation and Boltzmann transport (12 atoms, 8 bands, 38 irreducible k-points): 4 s on 4 vCPUs (AMD EPYC).", "BoltzTraP2, band interpolation and search for valleys (12 atoms, 8 bands, 38 irreducible k-points): 2 s on 4 vCPUs (AMD EPYC).", "Together these used 6.0 vCPU-minutes."]}}